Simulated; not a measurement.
{"material": "amorphous B₀.₈Mg₀.₂O₁.₄ on 4H-SiC", "family": "amorphous insulators on GaN and silicon carbide", "design": {"channel": "4H-SiC", "host": "B", "guest": "Mg", "share": 0.2, "nitrogen": 0}, "what": "band alignment of amorphous B₀.₈Mg₀.₂O₁.₄ on 4H-SiC(0001)", "method": "The line-up is the mean of 10 stacks in r²SCAN, and the insulator's edges are the median of 6 vibrating cells in dielectric-dependent PBE0. All were quenched with the learned potential PET-MAD. The channel's edges are HSE06's, with spin–orbit coupling. The code is our DFT code, but for the channel's lattice and spin–orbit shift and the permittivity, which are VASP's. The interfaces are abrupt, with no interlayer. A stack has a gap if r²SCAN gives it over 0.3 eV at its one k-point. The others are averaged in, and the barriers are unsound if they are the majority. The optical permittivity is from r²SCAN in VASP.", "check_against_measurements": {"summary": "Barriers for holes were compared with 18 photoemission values from three groups, mostly of simple oxides on GaN. A change of insulator within one group's values was 0.63 eV off, against 1.03 eV for predicting no change, but among the metal oxides alone it was hardly better than predicting no change. Barriers for electrons failed the same check (1.6 eV off, no better than no change), and oxynitrides, the interface's own dipole and the other properties are unchecked.", "properties": {"barrier for holes": {"bar": "missed, with an error in a change of 0.63 eV, where 0.5 was allowed and predicting no change gives 1.03", "least_change_taken_as_resolved": "0.65 eV"}}, "failed": {"barrier for electrons": "an error in a change of 1.63 eV, against a bar of 0.50 and 1.60 for predicting no change"}}, "caveats": ["The hybrid's gaps of these glasses can miss those of real films by about 2 eV either way. Silica's is 9.9 eV against a measured 8.9 (Afanas'ev and Stesmans, 2000), and MgO's barriers on GaN are 2.3 eV for holes and 0.1 for electrons, against a measured 1.2 and 2.8 (Supardan and colleagues, 2019)."], "caution": "Some of these results are doubtful; see the notes after them.", "percent_of_stacks_with_a_gap": 100.0, "channel_gap_ev": 3.137, "values": {"electron_barrier_ev": 2.285, "hole_barrier_ev": 3.521, "insulator_gap_ev": 8.943, "density_g_cm3": 1.877, "optical_permittivity": 2.125}, "standard_errors_of_sampling": {"electron_barrier_ev": 0.201, "hole_barrier_ev": 0.233, "insulator_gap_ev": 0.128, "density_g_cm3": 0.027, "optical_permittivity": 0.024}, "definitions": "The barrier for holes is the channel's valence edge less the insulator's, and that for electrons is the insulator's conduction edge less the channel's. By our own rule, the glass's valence edge passes over one filled level for every 20 anions, which in oxides usually puts it 0.2 to 0.7 eV under the highest, and with nitrogen can put it further. Its conduction edge passes over up to as many empty levels that are spread over fewer than ten atoms.", "notes_on_the_results": {"known_limit": "Against 12 measured cases on GaN and SiC, ten of this method's conduction edges were within about 0.8 eV, as often high as low. MgO's was about 3 eV too low, and that of an oxide of Al and Ti 1.5 eV too high. So a change in the barrier for electrons between insulators was no better than predicting none. "}, "run_times": ["r²SCAN and HSE06 on the channel's crystal in our DFT code (8 atoms): 8 s on 16 vCPUs (Intel Xeon).", "melt, quench and vibrations of the glass with PET-MAD, 6 runs (132 atoms): 3,527 to 3,620 s each on 4 vCPUs (AMD EPYC).", "r²SCAN relaxation of the glass in our DFT code, 6 runs (132 atoms): 134 to 739 s each on 16 vCPUs (AMD EPYC, Intel Xeon).", "levels of the glass in our DFT code, once with HSE06 and twice with dielectric-dependent PBE0, 6 runs (132 atoms): 233 to 580 s each on 16 vCPUs (AMD EPYC, Intel Xeon).", "melt and quench of the insulator on the channel with PET-MAD, 10 runs (300 atoms): 904 to 1,812 s each on 16 vCPUs (AMD EPYC, Intel Xeon).", "r²SCAN relaxation of the stack in our DFT code, 10 runs (396 atoms): 189 to 757 s each on 16 vCPUs (AMD EPYC, Intel Xeon)."]}